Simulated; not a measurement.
{"formula": "ScTaFe2", "space_group": "P4/mmm", "property": "electric field gradients and quadrupole couplings", "method": {"name": "r²SCAN", "program": "dft", "known_error": "In our tests on 74 crystals, none a known magnet or with a U, 83 quadrupole couplings lay typically 10% from the measured ones, but small ones can be far off, and in four salts with nearly degenerate d orbitals Fe's Mössbauer splittings were mostly 1.6 to 3 times too large."}, "notes": ["The gradients are for atoms at rest. Vzz is the tensor's principal value of largest size. A coupling is the size of eQVzz/h, for the isotope's tabulated quadrupole moment Q (Stone, IAEA, INDC(NDS)-0833, 2021).", "Spin–orbit coupling is left out, which can move the gradients at and beside Ta. In our tests it moved some heavy elements' by next to nothing, and Bi's in Bi₂Se₃ by over half.", "The gradients are those of the magnetic state, whose order, uneven filling of the orbitals or slight distortion can give a site a gradient or an asymmetry that the structure's symmetry forbids. Where it makes a site's atoms differ, the largest is given. An NQR line leaves out the hyperfine field of that order, which would split it.", "The remaining notes are on the crystal's structure and ground state.", "r²SCAN puts the magnetic metals Cr, Fe and Co too low in energy beside many of their compounds, so one that has been made can seem unstable, most of all where that element is among its competing phases.", "r²SCAN can give a metal moments that are too large, or that the real one lacks, and can choose the wrong order."], "caution": "Some of these results are doubtful; see the notes after them.", "structure": {"cell": {"a": 3.073, "c": 6.199}, "sites": [["Sc", "1a", 0, 0, 0], ["Ta", "1b", 0, 0, 0.5], ["Fe", "2h", 0.5, 0.5, 0.2703]], "relaxed_in": "r²SCAN", "starting_structure": "a calculated one from the Alexandria database"}, "values": {"sites": {"Sc": {"Vzz_1e21_V_per_m2": -1.16, "asymmetry": 0.0, "Vzz_axis": "along c", "isotope": "45Sc", "quadrupole_coupling_size_MHz": 6.16, "highest_NQR_line_MHz": 1.32}, "Ta": {"Vzz_1e21_V_per_m2": 8.97, "asymmetry": 0.0, "isotope": "181Ta", "quadrupole_coupling_size_MHz": 687, "highest_NQR_line_MHz": 147}, "Fe": {"Vzz_1e21_V_per_m2": -0.25, "asymmetry": 0.0}}}, "ground_state": {"method": "r²SCAN", "program": "dft", "energy_above_hull_meV_per_atom": 103, "magnetic_order": "antiferromagnetic"}, "notes_on_the_results": {"notes": ["At Ta and Fe, a coarser mesh of k-points may change the gradient by up to a quarter, or by 0.04 × 10²¹ V/m² where it is small."]}, "run_times": {"this_property": ["r²SCAN single point with electric field gradients, 2 runs (4 atoms, spin-polarised): 75 s (6,498 k-points) and 2.4 min (16,848 k-points) on 16 vCPUs (AMD EPYC)."]}}